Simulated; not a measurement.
{"material": "amorphous Ga₀.₇Sc₀.₃O₁.₂₉N₀.₁₄ on Si", "family": "amorphous insulators on silicon, germanium and other cubic channels", "design": {"channel": "Si", "host": "Ga", "guest": "Sc", "share": 0.3, "nitrogen": 0.1}, "what": "one periodic stack of amorphous Ga₀.₇Sc₀.₃O₁.₂₉N₀.₁₄ and Si(001), with two interfaces", "formula": "Ga37Sc16N9O82Si88", "method": "A stack is periodic, with two abrupt interfaces on Si(001), and has no native oxide, interlayer, hydrogen or fixed charge. The insulator has just enough extra anions to take the electrons of the faces' cut bonds. The insulator was melted and quenched between the faces by the learned potential PET-MAD, with every mass set to 25 u, under restraints that keep the channel whole, its back bonds free of anions, the anions apart and the film unpolarised. Then r²SCAN relaxed it for up to about eight steps at one k-point, with the channel's inner planes held, and lined up the two sides by the potentials at their atoms. The insulator's edges are medians over 6 cells of the glass alone, which PET-MAD quenched and r²SCAN relaxed. They are from PBE0 with 1/ε∞ of exact exchange, in one snapshot of PET-MAD's zero-point and 300 K vibrations. The channel's edges are HSE06's at r²SCAN's lattice, with the valence edge raised as spin–orbit coupling raises r²SCAN's. The code is our DFT code, but for the channel's lattice and spin–orbit shift and the glass's ε∞, which are VASP's.", "check_against_measurements": {"summary": "This method failed its check, against internal photoemission from one group on 12 channels and photoemission from seven groups on silicon. Between channels, a change in the insulator's conduction edge over the channel's valence edge was 0.68 eV off (root mean square), where 0.5 was allowed and predicting no change gives 0.70. A change of insulator was 0.69 eV off for electrons, against 0.64, and 0.87 for holes, against 0.92. Without silica, both were about twice as far off as predicting no change. Against internal photoemission, the conduction edges of insulators other than silica lay 0.5 eV too low on silicon, on average, and 0.5 eV too high on germanium. Barriers for holes were 0.7 eV too high on average, and Al₂O₃'s and HfO₂'s on silicon 0.9 to 2.3 eV too high. Nine of the alloy channels weren't compared, SiGe among them. The channel's gap, which the barrier for electrons subtracts, is unchecked, as are the density, the permittivity and the bonds.", "properties": {}}, "caveats": ["The potential feels no long-range field, and it sets where the ions near the interface end up, and so the interface's dipole. Melting eight pairs again in r²SCAN moved their mean barriers by up to 0.7 eV, and the standard errors leave that out.", "A stack has a gap if r²SCAN gives it over 0.3 eV at its one k-point. The others are averaged in, and the mean is unsound if they are the majority.", "By our own rule, a cell is partly crystallised if its cations' strongest Bragg peak is over half a perfect crystal's. Glassy ones have 0.15 to 0.4 of it, and some lie between.", "The hybrid's gaps of these glasses can miss those of real films by about 2 eV either way. Silica's is 9.9 eV against a measured 8.9 (Afanas'ev and Stesmans, 2000)."], "this_stack": {"electron_barrier_ev": null, "hole_barrier_ev": null, "r2scan_gap_at_one_k_point_ev": 0.017}, "mean_of_all_stacks": {"electron_barrier_ev": null, "hole_barrier_ev": null, "percent_with_a_gap": 10.0}, "partly_crystallised": false, "strongest_bragg_peak_of_the_cations": 0.182, "mean_atom_of_the_channel_faces": {"bonds_to_insulator_anions": 2.0, "bonds_to_insulator_cations": 0.125, "bonds_along_the_face": 0.0, "share_with_under_four_bonds": 0.0}, "largest_force_left_ev_angstrom": 0.124, "quench_ps": 13.8, "structure_from_learned_potential": {"lattice_angstrom": [[10.88, 0.0, 0.0], [0.0, 10.88, 0.0], [0.0, 0.0, 32.719]], "sites_fractional": [["Si", 0.9733, 0.9575, 0.4203], ["Si", 0.2719, 0.2738, 0.4213], ["Si", 0.0002, 0.5242, 0.4133], ["Si", 0.2316, 0.7097, 0.4184], ["Si", 0.5234, 0.02, 0.4145], ["Si", 0.7297, 0.2212, 0.4159], ["Si", 0.4798, 0.4824, 0.4176], ["Si", 0.7703, 0.7588, 0.4105], ["Si", 0.1172, 0.3667, 0.3791], ["Si", 0.378, 0.1342, 0.376], ["Si", 0.1325, 0.8724, 0.3791], ["Si", 0.376, 0.6193, 0.3737], ["Si", 0.6242, 0.3713, 0.3768], ["Si", 0.8728, 0.1082, 0.3766], ["Si", 0.6278, 0.8778, 0.373], ["Si", 0.8727, 0.625, 0.3673], ["Si", 0.9961, 0.2433, 0.3353], ["Si", 0.2518, 0.0023, 0.3354], ["Si", 0.0072, 0.7547, 0.3322], ["Si", 0.2438, 0.4938, 0.334], ["Si", 0.5004, 0.2526, 0.3325], ["Si", 0.7498, 0.9986, 0.3311], ["Si", 0.4994, 0.7501, 0.3333], ["Si", 0.7441, 0.4947, 0.332], ["Si", 0.125, 0.125, 0.291], ["Si", 0.375, 0.375, 0.291], ["Si", 0.125, 0.625, 0.291], ["Si", 0.375, 0.875, 0.291], ["Si", 0.625, 0.125, 0.291], ["Si", 0.875, 0.375, 0.291], ["Si", 0.625, 0.625, 0.291], ["Si", 0.875, 0.875, 0.291], ["Si", 0.0, 0.0, 0.2494], ["Si", 0.25, 0.25, 0.2494], ["Si", 0.0, 0.5, 0.2494], ["Si", 0.25, 0.75, 0.2494], ["Si", 0.5, 0.0, 0.2494], ["Si", 0.75, 0.25, 0.2494], ["Si", 0.5, 0.5, 0.2494], ["Si", 0.75, 0.75, 0.2494], ["Si", 0.125, 0.375, 0.2078], ["Si", 0.375, 0.125, 0.2078], ["Si", 0.125, 0.875, 0.2078], ["Si", 0.375, 0.625, 0.2078], ["Si", 0.625, 0.375, 0.2078], ["Si", 0.875, 0.125, 0.2078], ["Si", 0.625, 0.875, 0.2078], ["Si", 0.875, 0.625, 0.2078], ["Si", 0.0, 0.25, 0.1663], ["Si", 0.25, 0.0, 0.1663], ["Si", 0.0, 0.75, 0.1663], ["Si", 0.25, 0.5, 0.1663], ["Si", 0.5, 0.25, 0.1663], ["Si", 0.75, 0.0, 0.1663], ["Si", 0.5, 0.75, 0.1663], ["Si", 0.75, 0.5, 0.1663], ["Si", 0.125, 0.125, 0.1247], ["Si", 0.375, 0.375, 0.1247], ["Si", 0.125, 0.625, 0.1247], ["Si", 0.375, 0.875, 0.1247], ["Si", 0.625, 0.125, 0.1247], ["Si", 0.875, 0.375, 0.1247], ["Si", 0.625, 0.625, 0.1247], ["Si", 0.875, 0.875, 0.1247], ["Si", 0.9991, 0.0071, 0.0796], ["Si", 0.2547, 0.2428, 0.0838], ["Si", 0.0074, 0.4961, 0.0844], ["Si", 0.2504, 0.7504, 0.081], ["Si", 0.5007, 0.0009, 0.0819], ["Si", 0.7499, 0.2503, 0.0798], ["Si", 0.5108, 0.4977, 0.081], ["Si", 0.7478, 0.7492, 0.0842], ["Si", 0.1336, 0.3687, 0.044], ["Si", 0.3809, 0.1302, 0.0388], ["Si", 0.1326, 0.8863, 0.0378], ["Si", 0.3868, 0.6265, 0.0413], ["Si", 0.6393, 0.3806, 0.034], ["Si", 0.8757, 0.1351, 0.0343], ["Si", 0.6223, 0.8691, 0.0416], ["Si", 0.8814, 0.6255, 0.0467], ["Si", 0.9941, 0.2911, 0.9941], ["Si", 0.2796, 0.9908, 0.9929], ["Si", 0.9803, 0.7701, 0.0051], ["Si", 0.2807, 0.4757, 0.0045], ["Si", 0.4874, 0.2691, 0.9936], ["Si", 0.7622, 0.9723, 0.999], ["Si", 0.481, 0.7693, 0.9937], ["Si", 0.8009, 0.4995, 0.9946], ["O", 0.1074, 0.5991, 0.6742], ["Ga", 0.1847, 0.7594, 0.7889], ["Ga", 0.6062, 0.0739, 0.9202], ["O", 0.8137, 0.2508, 0.8213], ["Ga", 0.8341, 0.4129, 0.4854], ["Ga", 0.0656, 0.1162, 0.7043], ["Ga", 0.4702, 0.8036, 0.8991], ["O", 0.8008, 0.416, 0.5376], ["N", 0.1963, 0.5006, 0.8937], ["O", 0.0348, 0.7217, 0.5201], ["N", 0.9234, 0.4195, 0.9754], ["N", 0.49, 0.9766, 0.8879], ["Sc", 0.9131, 0.7417, 0.5731], ["O", 0.6501, 0.6409, 0.6378], ["O", 0.4529, 0.0786, 0.5245], ["O", 0.5783, 0.5763, 0.548], ["Ga", 0.178, 0.0482, 0.4753], ["O", 0.9614, 0.6477, 0.8864], ["Sc", 0.6081, 0.5796, 0.915], ["O", 0.8098, 0.868, 0.6091], ["O", 0.3816, 0.3773, 0.9831], ["Ga", 0.504, 0.5075, 0.8314], ["Ga", 0.0299, 0.506, 0.6341], ["Ga", 0.2035, 0.7037, 0.5194], ["O", 0.7011, 0.1855, 0.6656], ["O", 0.7205, 0.6899, 0.8861], ["Ga", 0.6611, 0.8155, 0.6308], ["Ga", 0.9416, 0.9695, 0.6285], ["Ga", 0.989, 0.8913, 0.7355], ["Sc", 0.9203, 0.0871, 0.8643], ["O", 0.2444, 0.9242, 0.5013], ["N", 0.8875, 0.8336, 0.437], ["O", 0.7393, 0.1517, 0.893], ["O", 0.4592, 0.0758, 0.6991], ["O", 0.2698, 0.7709, 0.5673], ["O", 0.5811, 0.1822, 0.8261], ["Ga", 0.637, 0.0637, 0.7023], ["O", 0.5107, 0.5494, 0.4628], ["O", 0.3185, 0.0386, 0.8219], ["O", 0.4877, 0.7861, 0.52], ["O", 0.1155, 0.8622, 0.8283], ["O", 0.2242, 0.3599, 0.8269], ["Ga", 0.6849, 0.2839, 0.8613], ["Sc", 0.9603, 0.3156, 0.7878], ["O", 0.389, 0.5384, 0.6111], ["O", 0.2812, 0.6936, 0.4659], ["O", 0.2787, 0.8501, 0.6553], ["O", 0.7086, 0.1601, 0.7418], ["O", 0.8219, 0.8803, 0.7476], ["Ga", 0.2695, 0.3989, 0.7747], ["O", 0.6614, 0.5064, 0.8058], ["O", 0.9325, 0.5264, 0.4608], ["Sc", 0.8396, 0.7633, 0.9257], ["Sc", 0.8087, 0.5639, 0.8482], ["Ga", 0.7138, 0.7867, 0.7158], ["O", 0.6127, 0.6795, 0.7476], ["Sc", 0.5029, 0.5039, 0.6582], ["Sc", 0.4376, 0.6874, 0.5737], ["O", 0.318, 0.7593, 0.7533], ["Sc", 0.4411, 0.9528, 0.6504], ["Ga", 0.3458, 0.5092, 0.4823], ["Ga", 0.2952, 0.6348, 0.8752], ["O", 0.8542, 0.7349, 0.8161], ["Ga", 0.4433, 0.6444, 0.749], ["O", 0.0215, 0.0305, 0.4605], ["Ga", 0.6712, 0.4567, 0.5679], ["O", 0.288, 0.7971, 0.8938], ["O", 0.9987, 0.1223, 0.6175], ["O", 0.6188, 0.3875, 0.614], ["O", 0.9805, 0.972, 0.6845], ["Ga", 0.9786, 0.79, 0.853], ["O", 0.4604, 0.9383, 0.4489], ["O", 0.0676, 0.2241, 0.9582], ["O", 0.0549, 0.176, 0.8104], ["O", 0.3071, 0.274, 0.578], ["O", 0.959, 0.4607, 0.8287], ["O", 0.042, 0.8562, 0.6012], ["O", 0.9055, 0.9006, 0.8886], ["Sc", 0.6182, 0.6801, 0.4987], ["O", 0.1185, 0.0112, 0.7474], ["O", 0.397, 0.609, 0.6955], ["O", 0.7151, 0.6735, 0.4465], ["O", 0.461, 0.3812, 0.8672], ["N", 0.3582, 0.3964, 0.4377], ["O", 0.9007, 0.5967, 0.6108], ["O", 0.1079, 0.6239, 0.422], ["Ga", 0.4955, 0.0327, 0.8333], ["O", 0.2006, 0.1773, 0.6755], ["Ga", 0.7609, 0.8692, 0.8025], ["O", 0.7944, 0.2856, 0.4553], ["O", 0.0011, 0.7084, 0.9604], ["O", 0.7007, 0.9779, 0.9544], ["Ga", 0.3526, 0.2082, 0.7022], ["O", 0.8409, 0.0121, 0.8162], ["O", 0.7072, 0.4387, 0.8823], ["O", 0.8682, 0.8647, 0.989], ["N", 0.4673, 0.6426, 0.8668], ["O", 0.7491, 0.5936, 0.9601], ["O", 0.5063, 0.8306, 0.608], ["O", 0.2524, 0.0381, 0.9468], ["Ga", 0.2809, 0.4439, 0.579], ["Sc", 0.8047, 0.3018, 0.7036], ["Ga", 0.3902, 0.1267, 0.5712], ["O", 0.4975, 0.1071, 0.6153], ["O", 0.0757, 0.7436, 0.7424], ["Ga", 0.717, 0.1212, 0.796], ["O", 0.3794, 0.8804, 0.9899], ["O", 0.0988, 0.076, 0.8858], ["O", 0.4135, 0.4995, 0.7786], ["O", 0.8323, 0.6659, 0.7034], ["Sc", 0.9959, 0.5543, 0.7245], ["N", 0.627, 0.8977, 0.6821], ["O", 0.8525, 0.4424, 0.7501], ["Ga", 0.9072, 0.7223, 0.4819], ["O", 0.1311, 0.4028, 0.607], ["O", 0.9603, 0.2296, 0.7252], ["N", 0.2812, 0.545, 0.5318], ["O", 0.6123, 0.9541, 0.7972], ["Sc", 0.2429, 0.964, 0.8763], ["O", 0.4442, 0.3223, 0.6718], ["O", 0.1194, 0.4555, 0.7551], ["Ga", 0.1965, 0.1137, 0.7894], ["Ga", 0.299, 0.3496, 0.8819], ["Ga", 0.1877, 0.1854, 0.9212], ["Ga", 0.4171, 0.9309, 0.503], ["Sc", 0.1566, 0.204, 0.6152], ["O", 0.2254, 0.199, 0.4616], ["O", 0.1941, 0.5479, 0.9738], ["O", 0.6257, 0.1214, 0.4312], ["Sc", 0.0549, 0.5439, 0.9365], ["O", 0.2598, 0.0421, 0.5986], ["O", 0.794, 0.7192, 0.5241], ["O", 0.2033, 0.6271, 0.8224], ["Sc", 0.2406, 0.7131, 0.6939], ["N", 0.5218, 0.7227, 0.9475], ["O", 0.6666, 0.4598, 0.6979], ["O", 0.9103, 0.4401, 0.6706], ["Ga", 0.5652, 0.243, 0.6389], ["Ga", 0.2069, 0.8818, 0.6032], ["Ga", 0.7, 0.5238, 0.751], ["O", 0.5365, 0.1978, 0.9539], ["Ga", 0.7862, 0.5627, 0.66], ["Ga", 0.116, 0.4901, 0.8424], ["O", 0.2898, 0.2355, 0.7546]]}, "structure_after_r2scan": {"lattice_angstrom": [[10.88, 0.0, 0.0], [0.0, 10.88, 0.0], [0.0, 0.0, 32.719]], "sites_fractional": [["Si", 0.9705, 0.969, 0.4193], ["Si", 0.2726, 0.277, 0.4218], ["Si", 0.0018, 0.517, 0.4133], ["Si", 0.2257, 0.7103, 0.4175], ["Si", 0.5188, 0.0171, 0.4139], ["Si", 0.7246, 0.219, 0.4163], ["Si", 0.4762, 0.4867, 0.4185], ["Si", 0.7717, 0.7574, 0.412], ["Si", 0.1197, 0.3662, 0.378], ["Si", 0.3763, 0.1353, 0.3761], ["Si", 0.1292, 0.8755, 0.3792], ["Si", 0.3736, 0.6207, 0.3735], ["Si", 0.6221, 0.3735, 0.3779], ["Si", 0.8701, 0.1136, 0.3756], ["Si", 0.6249, 0.8723, 0.3739], ["Si", 0.8723, 0.6224, 0.3686], ["Si", 0.9965, 0.2444, 0.3345], ["Si", 0.2511, 0.0026, 0.3353], ["Si", 0.0051, 0.7535, 0.3329], ["Si", 0.2443, 0.4939, 0.3337], ["Si", 0.5005, 0.2528, 0.333], ["Si", 0.7477, 0.9961, 0.3319], ["Si", 0.498, 0.7485, 0.3329], ["Si", 0.7434, 0.4945, 0.3324], ["Si", 0.125, 0.125, 0.291], ["Si", 0.375, 0.375, 0.291], ["Si", 0.125, 0.625, 0.291], ["Si", 0.375, 0.875, 0.291], ["Si", 0.625, 0.125, 0.291], ["Si", 0.875, 0.375, 0.291], ["Si", 0.625, 0.625, 0.291], ["Si", 0.875, 0.875, 0.291], ["Si", 0.0, 0.0, 0.2494], ["Si", 0.25, 0.25, 0.2494], ["Si", 0.0, 0.5, 0.2494], ["Si", 0.25, 0.75, 0.2494], ["Si", 0.5, 0.0, 0.2494], ["Si", 0.75, 0.25, 0.2494], ["Si", 0.5, 0.5, 0.2494], ["Si", 0.75, 0.75, 0.2494], ["Si", 0.125, 0.375, 0.2078], ["Si", 0.375, 0.125, 0.2078], ["Si", 0.125, 0.875, 0.2078], ["Si", 0.375, 0.625, 0.2078], ["Si", 0.625, 0.375, 0.2078], ["Si", 0.875, 0.125, 0.2078], ["Si", 0.625, 0.875, 0.2078], ["Si", 0.875, 0.625, 0.2078], ["Si", 0.0, 0.25, 0.1663], ["Si", 0.25, 0.0, 0.1663], ["Si", 0.0, 0.75, 0.1663], ["Si", 0.25, 0.5, 0.1663], ["Si", 0.5, 0.25, 0.1663], ["Si", 0.75, 0.0, 0.1663], ["Si", 0.5, 0.75, 0.1663], ["Si", 0.75, 0.5, 0.1663], ["Si", 0.125, 0.125, 0.1247], ["Si", 0.375, 0.375, 0.1247], ["Si", 0.125, 0.625, 0.1247], ["Si", 0.375, 0.875, 0.1247], ["Si", 0.625, 0.125, 0.1247], ["Si", 0.875, 0.375, 0.1247], ["Si", 0.625, 0.625, 0.1247], ["Si", 0.875, 0.875, 0.1247], ["Si", 0.9982, 0.0071, 0.0801], ["Si", 0.2527, 0.2444, 0.0841], ["Si", 0.0053, 0.4974, 0.0848], ["Si", 0.2483, 0.7521, 0.0816], ["Si", 0.4987, 0.002, 0.0823], ["Si", 0.7486, 0.2511, 0.0799], ["Si", 0.5083, 0.4992, 0.0814], ["Si", 0.7458, 0.7504, 0.0847], ["Si", 0.1291, 0.3691, 0.0448], ["Si", 0.3777, 0.1306, 0.0396], ["Si", 0.1296, 0.8857, 0.0382], ["Si", 0.3824, 0.628, 0.0423], ["Si", 0.6348, 0.3817, 0.0349], ["Si", 0.8744, 0.1342, 0.035], ["Si", 0.6188, 0.8693, 0.0424], ["Si", 0.8782, 0.6263, 0.0476], ["Si", 0.9886, 0.2925, 0.995], ["Si", 0.2747, 0.9928, 0.9945], ["Si", 0.9765, 0.7698, 0.006], ["Si", 0.2763, 0.4763, 0.006], ["Si", 0.4823, 0.2705, 0.9953], ["Si", 0.7591, 0.9725, 0.0005], ["Si", 0.4751, 0.7712, 0.9953], ["Si", 0.7928, 0.5012, 0.9966], ["O", 0.0905, 0.6083, 0.6747], ["Ga", 0.1699, 0.7608, 0.7904], ["Ga", 0.5949, 0.0742, 0.9225], ["O", 0.7905, 0.2627, 0.8204], ["Ga", 0.8296, 0.406, 0.4844], ["Ga", 0.052, 0.1245, 0.7059], ["Ga", 0.4588, 0.8052, 0.9012], ["O", 0.7845, 0.4294, 0.5352], ["N", 0.1872, 0.4994, 0.8949], ["O", 0.0193, 0.7342, 0.5205], ["N", 0.9151, 0.4211, 0.978], ["N", 0.4839, 0.9758, 0.8899], ["Sc", 0.8982, 0.7539, 0.5758], ["O", 0.6341, 0.648, 0.6397], ["O", 0.4289, 0.0825, 0.525], ["O", 0.5692, 0.5867, 0.5498], ["Ga", 0.1737, 0.0496, 0.4745], ["O", 0.9488, 0.6437, 0.8883], ["Sc", 0.5948, 0.5771, 0.9161], ["O", 0.7948, 0.8767, 0.6122], ["O", 0.377, 0.3788, 0.9849], ["Ga", 0.4913, 0.5138, 0.832], ["Ga", 0.0124, 0.5138, 0.635], ["Ga", 0.1906, 0.7183, 0.5189], ["O", 0.6837, 0.1933, 0.667], ["O", 0.7091, 0.6871, 0.8877], ["Ga", 0.6455, 0.822, 0.6328], ["Ga", 0.9257, 0.979, 0.6308], ["Ga", 0.9775, 0.8995, 0.7371], ["Sc", 0.8963, 0.0722, 0.8742], ["O", 0.2342, 0.9193, 0.4993], ["N", 0.8803, 0.8495, 0.4359], ["O", 0.7274, 0.1538, 0.8948], ["O", 0.4443, 0.0837, 0.6995], ["O", 0.2545, 0.78, 0.5686], ["O", 0.5659, 0.1818, 0.8285], ["Ga", 0.6214, 0.071, 0.7037], ["O", 0.507, 0.5611, 0.4624], ["O", 0.3064, 0.0395, 0.8229], ["O", 0.4763, 0.7903, 0.5209], ["O", 0.1004, 0.863, 0.8308], ["O", 0.2216, 0.3673, 0.8274], ["Ga", 0.6677, 0.2864, 0.8627], ["Sc", 0.9401, 0.3172, 0.7892], ["O", 0.3744, 0.5459, 0.6114], ["O", 0.2741, 0.6958, 0.4654], ["O", 0.2643, 0.8575, 0.6565], ["O", 0.6946, 0.1638, 0.7436], ["O", 0.8111, 0.8871, 0.75], ["Ga", 0.2583, 0.4065, 0.7748], ["O", 0.6491, 0.5149, 0.807], ["O", 0.9432, 0.4952, 0.4592], ["Sc", 0.8273, 0.7514, 0.929], ["Sc", 0.797, 0.5624, 0.8495], ["Ga", 0.7006, 0.7958, 0.7181], ["O", 0.5981, 0.6865, 0.7482], ["Sc", 0.4875, 0.5116, 0.6587], ["Sc", 0.4225, 0.6941, 0.5743], ["O", 0.3022, 0.7637, 0.7547], ["Sc", 0.4255, 0.9604, 0.6515], ["Ga", 0.3376, 0.5237, 0.4821], ["Ga", 0.2829, 0.6372, 0.877], ["O", 0.8423, 0.7381, 0.8182], ["Ga", 0.4295, 0.6516, 0.7496], ["O", 0.0162, 0.0394, 0.4605], ["Ga", 0.6601, 0.4634, 0.5683], ["O", 0.2762, 0.7997, 0.8955], ["O", 0.9822, 0.1322, 0.6197], ["O", 0.6044, 0.3937, 0.6138], ["O", 0.9668, 0.9803, 0.6864], ["Ga", 0.9661, 0.7854, 0.8555], ["O", 0.4568, 0.9383, 0.4495], ["O", 0.0587, 0.2359, 0.9562], ["O", 0.0524, 0.1918, 0.808], ["O", 0.2903, 0.283, 0.5786], ["O", 0.9497, 0.4636, 0.8291], ["O", 0.027, 0.8665, 0.6032], ["O", 0.8926, 0.8941, 0.892], ["Sc", 0.6108, 0.687, 0.5007], ["O", 0.107, 0.0182, 0.7484], ["O", 0.3818, 0.6162, 0.6962], ["O", 0.7353, 0.6764, 0.4529], ["O", 0.456, 0.3858, 0.8684], ["N", 0.3551, 0.4022, 0.4391], ["O", 0.884, 0.6056, 0.6117], ["O", 0.1044, 0.6226, 0.4213], ["Ga", 0.4841, 0.0317, 0.8356], ["O", 0.1856, 0.1867, 0.6763], ["Ga", 0.752, 0.8749, 0.805], ["O", 0.7813, 0.2737, 0.4583], ["O", 0.9953, 0.706, 0.9615], ["O", 0.6953, 0.9827, 0.9562], ["Ga", 0.3388, 0.2168, 0.7021], ["O", 0.8277, 0.019, 0.8207], ["O", 0.6981, 0.4392, 0.8841], ["O", 0.8627, 0.8631, 0.9901], ["N", 0.4555, 0.6454, 0.8685], ["O", 0.7401, 0.5932, 0.9613], ["O", 0.4914, 0.8375, 0.6095], ["O", 0.2415, 0.0418, 0.9489], ["Ga", 0.2651, 0.4533, 0.5789], ["Sc", 0.789, 0.3085, 0.7048], ["Ga", 0.3712, 0.1347, 0.5721], ["O", 0.4802, 0.1149, 0.6156], ["O", 0.0609, 0.75, 0.7441], ["Ga", 0.7032, 0.1254, 0.798], ["O", 0.377, 0.8846, 0.9903], ["O", 0.0829, 0.0775, 0.8872], ["O", 0.4024, 0.507, 0.7793], ["O", 0.8169, 0.6737, 0.7051], ["Sc", 0.9827, 0.5616, 0.726], ["N", 0.6129, 0.905, 0.6838], ["O", 0.8388, 0.4506, 0.7508], ["Ga", 0.8873, 0.7585, 0.4852], ["O", 0.1154, 0.413, 0.6075], ["O", 0.9455, 0.2385, 0.7253], ["N", 0.2722, 0.5582, 0.5323], ["O", 0.6016, 0.9555, 0.799], ["Sc", 0.2217, 0.9617, 0.8749], ["O", 0.4296, 0.3303, 0.6717], ["O", 0.1139, 0.4701, 0.754], ["Ga", 0.1904, 0.122, 0.7895], ["Ga", 0.2925, 0.3504, 0.8825], ["Ga", 0.1793, 0.1853, 0.9214], ["Ga", 0.4073, 0.9335, 0.5029], ["Sc", 0.1395, 0.2144, 0.6162], ["O", 0.2263, 0.1988, 0.4615], ["O", 0.1892, 0.5483, 0.9752], ["O", 0.6216, 0.1171, 0.4301], ["Sc", 0.0488, 0.5404, 0.9387], ["O", 0.2405, 0.0515, 0.5991], ["O", 0.7767, 0.7529, 0.5281], ["O", 0.1886, 0.6315, 0.8249], ["Sc", 0.2243, 0.7191, 0.6953], ["N", 0.5126, 0.7216, 0.949], ["O", 0.6517, 0.4668, 0.699], ["O", 0.8934, 0.4469, 0.671], ["Ga", 0.5505, 0.2502, 0.639], ["Ga", 0.1919, 0.8901, 0.6048], ["Ga", 0.6861, 0.5313, 0.7522], ["O", 0.5279, 0.2015, 0.9546], ["Ga", 0.77, 0.5702, 0.6621], ["Ga", 0.1063, 0.4893, 0.8436], ["O", 0.2817, 0.2435, 0.7548]]}, "definitions": "The barrier for holes is the channel's valence edge less the insulator's, and that for electrons is the insulator's conduction edge less the channel's. By our own rule, the glass's valence edge passes over one filled level for every 20 anions, which in oxides usually puts it 0.2 to 0.7 eV under the highest, and with nitrogen can put it further. Its conduction edge passes over up to as many empty levels that are spread over fewer than ten atoms.", "notes_on_the_results": {"why_null": "Most of this design's stacks have no gap, so charge can cross their interfaces and pin the line-up. The mean barriers are left null, as are those of each stack with no gap."}, "run_times": ["r²SCAN and HSE06 on the channel's crystal in our DFT code (8 atoms): 26 s on 16 vCPUs (Intel Xeon).", "melt, quench and vibrations of the glass with PET-MAD, 6 runs (119 atoms): 2,604 to 2,888 s each on 4 vCPUs (AMD EPYC).", "r²SCAN relaxation of the glass in our DFT code, 6 runs (119 atoms): 227 to 955 s each on 16 vCPUs (AMD EPYC, Intel Xeon).", "levels of the glass in our DFT code, once with HSE06 and twice with dielectric-dependent PBE0, 6 runs (119 atoms): 336 to 1,006 s each on 16 vCPUs (AMD EPYC, Intel Xeon).", "melt and quench of the insulator on the channel with PET-MAD, 10 runs (232 atoms): 1,165 to 1,618 s each on 16 vCPUs (AMD EPYC).", "r²SCAN relaxation of the stack in our DFT code, 10 runs (232 atoms): 124 to 445 s each on 16 vCPUs (AMD EPYC, Intel Xeon)."]}